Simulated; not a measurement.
{"formula": "LiPr2(CN2)2F3", "space_group": "C2/c", "property": "relaxed structure and formation energy", "method": {"name": "r²SCAN", "program": "our DFT code", "known_error": "On compounds of trivalent lanthanides with 4f in the core in our tests, it missed measured volumes by 1.5% and five formation enthalpies by 0.1 eV per atom on average. Its competing phases and elements may have used any of our builds. Put on one zero, their energies agreed within 0.13 meV per atom in nine of ten, but about one magnetic run in fifty ended in another state."}, "notes": ["A learned potential took the relaxation's first steps, and DFT finished it. No distortion of lower symmetry was looked for, except any that an order of spins or orbitals brings, so the crystal may be unstable against one.", "The hull is built from a list of measured and predicted phases of these elements, in the same method. Most of those were relaxed by a learned potential and then loosely by DFT, which in a few left the potential's cell as it was.", "A label such as N1 counts that element's sites, in the structure's order.", "Our list of phases has no other structure of this formula, so none was compared.", "Pr is calculated as trivalent, with its 4f electrons held in the core, so their moment and levels are left out. Its PAW file is pslibrary's, regenerated with an added f projector that was set by agreement with VASP.", "The gap in r²SCAN is usually too narrow, unless a real 4f level lies inside it."], "values": {"formation_energy_eV_per_atom": -2.06, "energy_above_hull_meV_per_atom": 0, "band_gap_eV": 4.14, "gap_is_direct": false, "least_direct_gap_eV": 4.26, "density_g_per_cm3": 4.78, "volume_Å3_per_atom": 12.32, "magnetic_order_without_4f_moments": "none", "dimensions_of_bonding": 3, "is_polar": false, "nearest_neighbours_Å": {"C–N": 1.22, "Li–F": 1.97, "Pr–F": 2.37}, "neighbours": {"Li": "3 F at 1.97 Å and 2 N at 2.58 Å [2 more N at 3.06 Å]", "Pr": "4 F at 2.37 to 2.57 Å and 5 N (2 at 2.58, 2 at 2.63 and 1 at 2.64 Å)", "C": "2 N at 1.22 and 1.24 Å (178° apart)", "N1": "1 C at 1.22 Å, 2 Pr at 2.58 and 2.63 Å and 1 Li at 2.58 Å", "N2": "1 C at 1.24 Å and 3 Pr (1 at 2.58, 1 at 2.63 and 1 at 2.64 Å)", "F1": "1 Li at 1.97 Å and 2 Pr at 2.37 Å", "F2": "1 Li at 1.97 Å and 3 Pr (1 at 2.46, 1 at 2.51 and 1 at 2.57 Å)"}, "shortest_distances_of_other_pairs_Å": {"Li–C": 2.8, "Li–Pr": 3.48, "Pr–Pr": 3.82}, "lowest_mixture_of_other_formulas": [{"formula": "Pr(CN2)F", "space_group": "Cmcm", "share_of_atoms": 0.833, "formation_energy_eV_per_atom": -1.835, "structure_is_by_analogy": true}, {"formula": "LiF", "space_group": "Fm-3m", "share_of_atoms": 0.167, "formation_energy_eV_per_atom": -3.171, "structure_is_from": "the Materials Project"}], "energy_above_that_mixture_meV_per_atom": -3}, "structure": {"cell": {"a": 11.631, "b": 6.591, "c": 8.531, "beta": 115.26}, "sites": [["Li", "4e", 0, 0.0947, 0.25], ["Pr", "8f", 0.2133, 0.4953, 0.3322], ["C", "8f", 0.0241, 0.2504, 0.9528], ["N", "8f", 0.086, 0.2017, 0.6331], ["N", "8f", 0.1364, 0.2997, 0.0362], ["F", "4e", 0, 0.3929, 0.25], ["F", "8f", 0.1862, 0.1227, 0.3654]], "relaxed_in": "r²SCAN", "before_relaxation": {"source": "a calculated one from the Materials Project", "space_group": "C2/c", "cell": {"a": 11.702, "b": 6.639, "c": 8.599, "beta": 115.44}, "sites": [["Li", "4e", 0, 0.0931, 0.25], ["Pr", "8f", 0.2134, 0.496, 0.3321], ["C", "8f", 0.0243, 0.2497, 0.9536], ["N", "8f", 0.0865, 0.2022, 0.6325], ["N", "8f", 0.1372, 0.2981, 0.0373], ["F", "4e", 0, 0.3973, 0.25], ["F", "8f", 0.1866, 0.1223, 0.366]]}}, "notes_on_the_results": {"notes": ["Through its 2 N and 3 F, Li shares edges with 4 Pr, and corners with 4 Pr. Through its 5 N and 4 F, Pr shares faces with 2 Pr, edges with 2 Li and 4 Pr, and corners with 2 Li and 1 Pr. That count leaves out C.", "The formation energy is relative to bcc Li, double hcp Pr, graphite, N₂ molecules and F₂ molecules.", "The relaxed crystal is itself among the listed phases, one from the Materials Project, and the Materials Project or the COD lists a sample in its space group.", "Holding 4f in the core leaves false steps in formation energy from one lanthanide to the next. The energy above the hull mostly cancels these steps. A frozen 4f shell overstates the lanthanides' contraction. In our r²SCAN tests against measured cells, insulators' volumes were typically 2% too large with Pr or Nd and 1 to 2% too small with Dy to Tm, against 0.5% too large with Y, La or Lu. Pr's filled 4f level can really lie above the anions' bands, and narrow the gap greatly. Pr₂O₃'s measured optical gap is 3.9 eV (quoted by Boust et al., arXiv:2110.00400), while in our test HSE06 gave 5.3 with Pr's 4f shell frozen.", "No moments survive from a start with parallel spins.", "The band gap is indirect, from the zone-boundary point k = (1, 0, 0) to Γ. The least direct gap lies at a point near k = (0, 0.07, 0). Here k is in the reciprocal axes of the conventional cell."]}, "run_times": {"relaxation_and_ground_state": ["The learned potential PET-OMat, first guess at the structure, which DFT may not use (24 atoms): 10 s on 4 vCPUs (AMD EPYC).", "Our DFT code, r²SCAN single point (24 atoms, 30 k-points, spin-polarised): 24 s on 4 vCPUs (AMD EPYC).", "Our DFT code, r²SCAN single point (24 atoms, 144 k-points): 10 s on 16 vCPUs (AMD EPYC).", "Our DFT code, r²SCAN relaxation (24 atoms, 30 k-points, 6 steps): 10 s on 16 vCPUs (AMD EPYC).", "Our DFT code, r²SCAN single point with band energies (24 atoms, 30 k-points, bands at 88 k-points): 12 s on 16 vCPUs (AMD EPYC).", "Our DFT code, r²SCAN single point with band energies, 2 runs (24 atoms, 30 k-points): 12 s (bands at 17 k-points) and 14 s (bands at 20 k-points) on 4 vCPUs (AMD EPYC).", "Together these used 13 vCPU-minutes."]}}